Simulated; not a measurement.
{"formula": "LaNi6Zn6", "space_group": "Immm", "property": "optical response and colour of a metal", "method": {"name": "r²SCAN", "program": "dft", "known_error": "In our tests on 21 metals, its reflectance near 633 nm missed the measured one by 4 percentage points in the median, but by 19 to 28 in copper, TiN and AuAl₂, and in an earlier test by 38 in VN."}, "notes": ["The spectrum is that of independent particles, without local fields or spin–orbit coupling. The free electrons' damping isn't calculated, but taken as 0.1 eV. The transitions between bands are smeared by 0.1 eV, and their lifetimes, which would smooth peaks and dips, are left out.", "A reflectance is a flat surface's at normal incidence, and the colour is that of its mirror reflection in daylight. They and ε are means over polarisations. The film is free-standing and has that mean ε, and the sunlight is AM1.5G. The sphere is far smaller than the wavelength, and a value for a range is a mean over photon energy.", "r²SCAN misplaces the f levels of La, so the transitions from or to them are unreliable.", "The lowest plasmon is taken as the first energy at which ε₁ rises through zero with an ε₂ under 2, or under 5 if that zero is sharp. The strongest peak of energy loss can lie far higher. Over 8 eV ε₁ often grazes zero, so the plasmon can be many eV wide, and another zero could have counted. Its energy hasn't been tested against measurement."], "values": {"unscreened_plasma_energy_of_free_electrons_eV": 3.59, "least_unscreened_plasma_energy_over_polarisations_eV": 2.58, "polarisation_of_plasmon_and_onset": "along b", "lowest_plasmon_eV": 13.33, "interband_onset_eV": null, "reflectance_percent": {"450 nm": 53, "550 nm": 60, "633 nm": 67, "650 nm": 68}, "permittivity_at_633_nm": {"ε1": -11, "ε2": 20}, "interband_ε2": {"0.5 eV": 97, "0.75 eV": 60, "1 eV": 49, "1.25 eV": 36, "1.5 eV": 29, "2 eV": 18, "3 eV": 12, "5 eV": 6.5}, "plasmonic_quality_−ε1/ε2_at_633_nm": 0.58, "colour_CIELAB": {"L*": 82, "a*": 3, "b*": 7, "C*": 8}, "sunlight_absorbed_by_an_opaque_piece_percent": 34, "daylight_through_a_10_nm_film_percent": 26, "width_of_hyperbolic_range_eV": 0.0, "absorption_of_a_small_sphere_in_water_um2_per_um3": {"400 to 700 nm": 18, "700 to 1350 nm": 3.8}, "mean_interband_ε2_from_800_to_2500_nm": 50}, "structure": {"cell": {"a": 4.919, "b": 8.316, "c": 8.617}, "sites": [["La", "2a", 0, 0, 0], ["Ni", "4h", 0, 0.2656, 0.5], ["Ni", "8k", 0.25, 0.25, 0.25], ["Zn", "4g", 0, 0.3469, 0], ["Zn", "4i", 0, 0, 0.3541], ["Zn", "4j", 0.5, 0, 0.2141]], "relaxed_in": "r²SCAN", "starting_structure": "a calculated one from the Alexandria database"}, "ground_state": {"method": "r²SCAN", "program": "dft", "energy_above_hull_meV_per_atom": 54, "magnetic_order": "none"}, "notes_on_the_results": {"notes": ["The free electrons' plasma energy is 3.59 eV (2.6 along a, 4.7 along b and 3.1 along c). The plasmon is given for light polarised along b, where the crystal conducts best. That polarisation's ε₁ first rises through zero at 7.53 eV, but with an ε₂ of 3.2 that is too damped to count as a plasmon. With such a loss a zero counts only if its width is under a fifth of its energy, and this one's width is 2.65 eV. The lowest zero that is sharp, or has little loss, is the plasmon at 13.33 eV.", "For light polarised along b, the ε₂ of the transitions between bands is already over 1 at 0.3 eV, the lowest energy that is looked at, so no onset is given. A clear window, in which it stays under 1 just above the plasmon, is looked for only where the plasmon lies under 5 eV.", "The absorption of a small sphere of it in water has no strong, clear peak between 0.5 and 5 eV, but rises to 80 μm² per μm³ by 5 eV. The sphere's plasmon needs ε₁ near −3.5 and a small ε₂.", "From 0.46 eV to 0.92 eV, ε₁ is negative for one polarisation and positive for another, and that is the widest of several such stretches. But to count as hyperbolic it has to be larger in size than ε₂ in both, and no such range is 0.05 eV wide. Within that stretch it comes nearest at 0.68 eV, where ε is 8.3 + 65i along a, −85 + 72i along b and −18 + 77i along c."]}, "run_times": {"this_property": ["r²SCAN single point with independent-particle optics (13 atoms, 360 k-points, 195 bands, k·p interpolation between the k-points): 2.1 min on 4 vCPUs (AMD EPYC)."]}}